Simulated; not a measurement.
{"formula": "Ba6Zn2In", "space_group": "Immm", "property": "magnetic ground state among collinear orders", "method": {"name": "r²SCAN", "program": "dft", "known_error": "On metals with no moment on V to Ni or in an f shell in our tests, it told rightly whether a magnet has a net moment or is an antiferromagnet in 4 of 7, gave moments to 7 of 18 that have no magnetic order, and made weak magnets' moments several times too large. Its competing phases and elements may have used any of our builds. Put on one zero, their energies agreed within 0.13 meV per atom in nine of ten, but about one magnetic run in fifty ended in another state."}, "notes": ["The moments are spins alone, and a site's is that within a sphere whose radius is about 0.4 of its atom's shortest bond.", "A label such as Ba1 counts that element's sites, in the structure's order.", "r²SCAN can give a metal moments that are too large, or that the real one lacks, and can choose the wrong order."], "caution": "Some of these results are doubtful; see the notes after them.", "structure": {"cell": {"a": 11.247, "b": 11.9, "c": 12.038}, "sites": [["Ba", "8l", 0, 0.3187, 0.2486], ["Ba", "8m", 0.1878, 0, 0.165], ["Ba", "8n", 0.2718, 0.3264, 0], ["Zn", "4g", 0, 0.1694, 0], ["Zn", "4i", 0, 0, 0.3958], ["In", "2b", 0, 0.5, 0.5], ["In", "2d", 0.5, 0, 0.5]], "relaxed_in": "r²SCAN", "starting_structure": "a calculated one from the Alexandria database"}, "values": {"magnetic_order": "ferromagnetic", "kind_of_order_is_decided_in_this_method": true, "net_moment_μB_per_formula_unit": 0.8, "magnetisation_T": 0.023, "site_moments_μB": {"Ba1": [0.08, 0.02], "Ba2": [0.02, -0.02], "Ba3": [0.07, 0.03], "Zn1": [-0.29, -0.33], "Zn2": [0.08, 0.02], "In1": 0.12, "In2": [0.2, -0.08]}, "spin_polarisation_at_fermi_level_percent": -6, "list_of_orders": [{"order": "parallel spins", "energy_meV_per_magnetic_atom": 0}, {"order": "spins opposed in none of the Zn1–Zn1 pairs at 4.09 Å, none at 7.81 Å and 1/4 at 8.45 Å", "energy_meV_per_magnetic_atom": 30}, {"order": "spins opposed in none of the Zn1–Zn1 pairs at 4.09 Å, none at 7.81 Å and half at 8.45 Å", "energy_meV_per_magnetic_atom": 77}, {"order": "spins opposed in none of the Zn1–Zn1 pairs at 4.09 Å, all at 7.81 Å and half at 8.45 Å", "energy_meV_per_magnetic_atom": 96}, {"order": "spins opposed in all of the Zn1–Zn1 pairs at 4.09 Å, all at 7.81 Å and half at 8.45 Å (0.2 μB on Zn)", "energy_meV_per_magnetic_atom": 123}]}, "ground_state": {"method": "r²SCAN", "program": "dft", "energy_above_hull_meV_per_atom": 33}, "notes_on_the_results": {"notes": ["By their coarse meshes of k-points, the list's energies can be several meV off.", "The polarisation is averaged over about 0.1 eV, and is negative since it favours the minority spin.", "The opposed moments on Zn are too small to count in the order's name, and over 0.5 μB they would make it ferrimagnetic.", "This is the lowest state found from ten collinear starts. The list's distances and energies, per magnetic atom, are from rougher runs with fewer k-points, on the structure to which parallel spins first relaxed. The list leaves out further states, from +121 up. The atoms that count as magnetic here are half of the Zn.", "Parallel spins gain 10.3 meV per magnetic atom by a distortion that changes the crystal's symmetry, to which an opposed start led. No other order was obtained there, so none is compared with it.", "A distortion to a lower symmetry shifts atoms by up to 0.03 Å, which is averaged out in the structure that is given."]}}